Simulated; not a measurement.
{"formula": "Sc6GeC2S3", "space_group": "C2/m", "property": "band gap", "method": {"name": "HSE06, without phonons or spin–orbit coupling", "program": "dft", "known_error": "In our tests HSE06 closed several narrow gaps, of up to 0.3 eV, and an optical one of 0.75 eV. A zero can also be false where the real crystal has a lower symmetry."}, "notes": ["The calculation keeps the crystal's symmetry, so it could miss a gap that needs orbitals or charges to order, or atoms to pair."], "values": {"band_gap_eV": 0.0}, "structure": {"cell": {"a": 15.865, "b": 3.529, "c": 7.379, "beta": 103.94}, "sites": [["Sc", "4i", 0.1715, 0, 0.1244], ["Sc", "4i", 0.1788, 0, 0.5622], ["Sc", "4i", 0.4825, 0, 0.7343], ["Ge", "2a", 0, 0, 0], ["C", "4i", 0.3285, 0, 0.6571], ["S", "2c", 0, 0, 0.5], ["S", "4i", 0.3356, 0, 0.1694]], "relaxed_in": "r²SCAN", "starting_structure": "a calculated one from the Alexandria database"}, "ground_state": {"method": "r²SCAN", "program": "dft", "energy_above_hull_meV_per_atom": 69, "band_gap_eV": 0.0, "magnetic_order": "none"}, "run_times": {"this_property": ["HSE06 single point with band energies (12 atoms, 96 k-points, bands at 8 k-points): 38 s on 16 vCPUs (AMD EPYC)."]}}